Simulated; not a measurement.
{"formula": "CaCuIn", "space_group": "P-62m", "property": "relaxed structure and formation energy", "method": {"name": "r²SCAN", "program": "dft", "known_error": "On alloys and other crystals with few anions or none in our tests, it missed measured formation enthalpies by 0.05 eV per atom and volumes by 1.5% on average. Its competing phases and elements may have used any of our builds. Put on one zero, their energies agreed within 0.13 meV per atom in nine of ten, but about one magnetic run in fifty ended in another state."}, "notes": ["A learned potential took the relaxation's first steps, and DFT finished it. No distortion of lower symmetry was looked for, except any that an order of spins or orbitals brings, so the crystal may be unstable against one.", "The hull is built from a list of measured and predicted phases of these elements, in the same method. Most of those were relaxed by a learned potential and then loosely by DFT, which in a few left the potential's cell as it was.", "In our tests the cohesive energies of 22 transition metals missed by 0.4 eV per atom on average, and a compound carries its elements' errors in proportion.", "The states at the Fermi level are averaged over about 0.1 eV.", "A label such as Cu1 counts that element's sites, in the structure's order.", "The formation energy is relative to fcc Ca, fcc Cu and tetragonal In."], "structure": {"cell": {"a": 7.419, "c": 4.151}, "sites": [["Ca", "3f", 0.4104, 0, 0], ["Cu", "1a", 0, 0, 0], ["Cu", "2d", "1/3", "2/3", 0.5], ["In", "3g", 0.752, 0, 0.5]], "relaxed_in": "r²SCAN", "before_relaxation": {"source": "a calculated one from the Alexandria database", "space_group": "P-62m", "cell": {"a": 7.458, "c": 4.226}, "sites": [["Ca", "3f", 0.4098, 0, 0], ["Cu", "1a", 0, 0, 0], ["Cu", "2d", "1/3", "2/3", 0.5], ["In", "3g", 0.7508, 0, 0.5]]}}, "values": {"formation_energy_eV_per_atom": -0.33, "energy_above_hull_meV_per_atom": 69, "cohesive_energy_eV_per_atom": 3.12, "band_gap_eV": 0.0, "states_at_fermi_level_per_eV_per_atom": 0.53, "unenhanced_sommerfeld_coefficient_mJ_per_K2_per_mol_of_atoms": 1.25, "density_g_per_cm3": 5.5, "volume_Å3_per_atom": 21.99, "magnetic_order": "none", "dimensions_of_bonding": 3, "is_polar": false, "nearest_neighbours_Å": {"Cu–In": 2.77, "Ca–Cu": 3.04}, "neighbours": {"Ca": "5 Cu (1 at 3.04 and 4 at 3.06 Å) and 6 In (2 at 3.28 and 4 at 3.37 Å)", "Cu1": "6 In at 2.77 Å and 3 Ca at 3.04 Å", "Cu2": "3 In at 2.84 Å and 6 Ca at 3.06 Å", "In": "4 Cu (2 at 2.77 and 2 at 2.84 Å), 2 In at 3.19 Å and 6 Ca (2 at 3.28 and 4 at 3.37 Å)"}, "shortest_distances_of_other_pairs_Å": {"Ca–Ca": 3.88}, "lowest_mixture_of_other_formulas": [{"formula": "CaCu5", "space_group": "P6/mmm", "share_of_atoms": 0.4, "formation_energy_eV_per_atom": -0.115, "structure_is_from": "the Materials Project"}, {"formula": "CaIn", "space_group": "I4/mmm", "share_of_atoms": 0.4, "formation_energy_eV_per_atom": -0.586, "structure_is_from": "the Materials Project"}, {"formula": "CaIn2", "space_group": "P6_3/mmc", "share_of_atoms": 0.2, "formation_energy_eV_per_atom": -0.594, "structure_is_from": "the Materials Project"}], "energy_above_that_mixture_meV_per_atom": 69}, "notes_on_the_results": {"notes": ["Another structure of this formula, one built by analogy with a form of CaAuIn, in space group Pnma, lies 39 meV per atom below the crystal. That structure has a formation energy of −0.369 eV per atom and 22.0 Å³ per atom, and is listed with 12 atoms in its primitive cell. On its own mesh of k-points, that structure's gap is zero in r²SCAN.", "No lower state came from starting with parallel or opposed spins."]}, "run_times": {"relaxation_and_ground_state": ["The learned potential PET-MAD, first guess at the structure, which DFT may not use (9 atoms): 14 s on 4 vCPUs (AMD EPYC).", "r²SCAN single point, 10 runs (9 atoms): from 7 s (225 k-points, light settings) to 47 s (225 k-points, spin-polarised, light settings) on 4 vCPUs, summing to 3.4 min.", "r²SCAN single point, 4 runs (18 atoms, spin-polarised, light settings): from 13 s (5×5×5 k-mesh) to 39 s (162 k-points) on 16 vCPUs (AMD EPYC), summing to 99 s.", "r²SCAN relaxation (9 atoms, 225 k-points, 5 steps): 22 s on 4 vCPUs (Intel Xeon).", "r²SCAN single point with band energies (9 atoms, 270 k-points, bands at 120 k-points): 15 s on 16 vCPUs (AMD EPYC).", "Together these used 47 vCPU-minutes."]}}